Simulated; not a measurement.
{"formula": "Na2Sc2HfSe6", "space_group": "C2/m", "property": "refractive index and optical absorption", "method": {"name": "r²SCAN+rVV10 by independent particles, moved to HSE06's gap, without excitons, local fields, phonons or spin–orbit coupling", "program": "dft", "known_error": "In our tests on 54 crystals with direct gaps over 1.2 eV, it missed the refractive index measured below the gap by 3% on average, while Abbe numbers were about a quarter too high, and absorption near the edge was often only half the measured."}, "notes": ["The onsets share the error of HSE06's gap. In our tests on 150 semiconductors to which it gave 1 to 4 eV, HSE06 missed the measured gap by 0.3 eV on average, and was up to about 1 eV too narrow in ionic ones.", "Coordinates of k are in the reciprocal axes of the conventional cell.", "The remaining notes are on the crystal's structure and ground state.", "The gap in r²SCAN+rVV10 is typically 20 to 30% too narrow, by our tests.", "With spin–orbit coupling a gap in r²SCAN+rVV10 is usually too narrow, so it needn't be nearer the real one than the gap without."], "caution": "Some of these results are doubtful; see the notes after them.", "structure": {"cell": {"a": 6.681, "b": 11.554, "c": 7.266, "beta": 108}, "sites": [["Na", "4g", 0, 0.1678, 0], ["Sc", "4h", 0, 0.3329, 0.5], ["Hf", "2c", 0, 0, 0.5], ["Se", "4i", 0.2563, 0, 0.2801], ["Se", "8j", 0.2395, 0.164, 0.7208]], "relaxed_in": "r²SCAN+rVV10", "starting_structure": "a calculated one from the Alexandria database"}, "values": {"refractive_index_at_long_wavelengths": 2.59, "electronic_permittivity": 6.69, "refractive_index_at_589_nm": 2.89, "refractive_index_at_589_nm_by_polarisation": {"perpendicular to the ab plane": 2.56, "along a": 3.03, "along b": 3.04}, "birefringence_at_long_wavelengths": 0.294, "birefringence_at_589_nm": 0.483, "abbe_number": null, "onset_of_direct_absorption_at_1_per_μm_eV": 2.72, "onset_above_band_gap_eV": 0.84, "onset_of_direct_absorption_at_10_per_μm_eV": 2.81, "direct_absorption_at_589_nm_per_μm": 0, "efficiency_of_an_ideal_solar_cell_0.5_μm_thick_by_direct_absorption_percent": 5.5}, "ground_state": {"method": "r²SCAN+rVV10", "program": "dft", "energy_above_hull_meV_per_atom": 5, "magnetic_order": "none"}, "notes_on_the_results": {"notes": ["Every transition is moved up by 0.57 eV, which makes the least direct gap 2.67 eV, as in HSE06. The band gap in HSE06 is 1.88 eV, and without phonons nothing is absorbed between the two.", "The transition across r²SCAN+rVV10's least direct gap, at a point near k = (0, 0.86, 0), is forbidden or nearly so: its Kane energy 2|p|²/m is under 0.01 eV. The first transition at that point whose mean Kane energy is 1 eV or more lies 0.77 eV higher.", "Some polarisation reaches 1 per μm at 2.71 eV, and at 3.00 eV all of them do, a spread of 0.28 eV. The first polarisation lies along a and the last perpendicular to the ab plane, 88° apart.", "Up to 10 eV, the mean ε₂, smoothed by 0.1 eV, has peaks of 12 at 3.4 eV, 8.8 at 5.4 eV and 5.5 at 8.9 eV.", "The mean index rises by 0.3803 from 656 to 486 nm, for an Abbe number of 5.0, which doesn't count, since the crystal absorbs at or near those wavelengths.", "Sunlight (AM1.5G) offers 17.3 mA/cm² above the band gap of 1.88 eV, of which a film 500 nm thick on a mirror, with no reflection at its front, absorbs 3.9 by direct transitions. With only the radiative loss of a perfect absorber with that gap, a film's efficiency would be 5.5%. With so indirect a gap a real film also absorbs with a phonon's help, as silicon does, and could be far more efficient.", "Spin–orbit coupling, which is left out, narrows the least direct gap by 0.07 eV, and may move the onsets by as much."]}, "run_times": {"this_property": ["HSE06 single point with band energies (11 atoms, 63 k-points, bands at 8 k-points): 31 s on 16 vCPUs (AMD EPYC).", "r²SCAN+rVV10 single point with independent-particle optics (11 atoms, 63 k-points, 146 bands, k·p interpolation between the k-points): 90 s on 4 vCPUs (AMD EPYC).", "r²SCAN+rVV10 single point with independent-particle optics (11 atoms, 63 k-points, 1 k-point for the optics, 35 empty bands): 34 s on 4 vCPUs (AMD EPYC).", "Together these used 17 vCPU-minutes."]}}